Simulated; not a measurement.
{"formula": "FePO4·2H2O", "space_group": "P2_1/c", "property": "magnetic ground state among collinear orders", "method": {"name": "r²SCAN+U (U = 2.5 eV on Fe)", "program": "dft", "known_error": "On oxides and halides with a U in our tests, it told rightly whether a magnet has a net moment or is an antiferromagnet in 158 of 184, missed measured ordered moments by 0.3 μB on average, and gave an order to 10 of 11 that really have none. Its competing phases and elements may have used one too. Put on one zero, their energies agreed within 0.13 meV per atom in nine of ten, but about one magnetic run in fifty ended in another state."}, "notes": ["The moments are spins alone, and a site's is that within a sphere whose radius is about 0.4 of its atom's shortest bond.", "A label such as O1 counts that element's sites, in the structure's order.", "In our tests on oxides, the gap in r²SCAN with a U missed measured ones by 0.5 eV on average, and was about as often too wide as too narrow."], "caution": "Some of these results are doubtful; see the notes after them.", "structure": {"cell": {"a": 5.26, "b": 10.019, "c": 9.917, "beta": 119.45}, "sites": [["Fe", "4e", 0.1245, 0.1749, 0.2097], ["H", "4e", 0.0898, 0.0372, 0.7471], ["H", "4e", 0.3483, 0.1567, 0.519], ["H", "4e", 0.3618, 0.5582, 0.2958], ["H", "4e", 0.4072, 0.6846, 0.0239], ["P", "4e", 0.2625, 0.6432, 0.673], ["O", "4e", 0.0591, 0.6721, 0.7402], ["O", "4e", 0.1438, 0.7081, 0.5124], ["O", "4e", 0.1488, 0.5575, 0.2506], ["O", "4e", 0.2869, 0.0093, 0.1632], ["O", "4e", 0.4036, 0.1398, 0.4399], ["O", "4e", 0.4342, 0.2038, 0.7181]], "relaxed_in": "r²SCAN+U (U = 2.5 eV on Fe)", "starting_structure": "a measured one from the Crystallography Open Database"}, "values": {"magnetic_order": "antiferromagnetic", "kind_of_order_is_decided_in_this_method": true, "net_moment_μB_per_formula_unit": 0.0, "site_moments_μB": {"Fe": [4.06, -4.06], "O1": [0.07, -0.07], "O2": [0.07, -0.07], "O3": [0.03, -0.03], "O4": [0.06, -0.06], "O5": [0.03, -0.03], "O6": [0.07, -0.07]}, "list_of_orders": [{"order": "the ground state's order (spins opposed in none of the Fe–Fe pairs at 5.09 Å, all at 5.18 Å and none at 5.26 Å)", "energy_meV_per_magnetic_atom": -7.8}, {"order": "spins opposed in all of the Fe–Fe pairs at 5.09 Å, all at 5.18 Å and all at 5.26 Å", "energy_meV_per_magnetic_atom": -7.6}, {"order": "spins opposed in all of the Fe–Fe pairs at 5.09 Å, half at 5.18 Å and all at 5.26 Å", "energy_meV_per_magnetic_atom": -7.4}, {"order": "spins opposed in all of the Fe–Fe pairs at 5.09 Å, none at 5.18 Å and all at 5.26 Å", "energy_meV_per_magnetic_atom": -7.3}, {"order": "parallel spins", "energy_meV_per_magnetic_atom": 0}]}, "ground_state": {"method": "r²SCAN+U", "program": "dft", "energy_above_hull_meV_per_atom": 0}, "notes_on_the_results": {"notes": ["By their coarse meshes of k-points, the list's energies can be several meV off.", "The crystal's relaxation moved far from the starting structure.", "Spins are parallel out to 5.09 Å, and opposed in all of the Fe–Fe pairs at 5.18 Å and in none at 5.26 Å. The spins form (010) layers 1.5 to 3.5 Å apart, two up and two down.", "This is the lowest state found from 14 collinear starts. The list's distances and energies, per Fe, are from rougher runs with fewer k-points, on the structure relaxed from parallel spins. With the full k-points, and relaxed only where that promised a gain, this state lies 7.8 meV per Fe below parallel spins. Relaxing this order promised next to no gain, so its structure is the one to which the parallel start relaxed. The list leaves out further states, from −6.8 up."]}}